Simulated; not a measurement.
{"step": "CH3NH* → CH3N* + H*", "face": "RuAl(100)", "about": "Part of a network of reactions for the thermal atomic layer deposition of RuAl on itself. The slab was cut from the crystal at rev-vdW-DF2's lattice (a = 2.993 Å), and is 8.8 Å thick, with its lowest 57% of atoms held and Al outermost. In rev-vdW-DF2 it had the lowest surface energy of 8 endings of 5 low-index faces that aren't polar, each in its smallest cell, at chemical potentials midway between those of the film's equilibria with its two neighbouring solids. In rev-vdW-DF2's tests of this slab with Cl, CO and an adatom, a finer k-mesh than the energies' moved an energy of adsorption by up to 0.02 eV (0.9%), a wider cell (where the site was the same) by 0.02 eV (0.9%), and more held layers by 0.02 eV (1.2%), where the percentages are of those energies' mean size.", "method": "Plane-wave PAW DFT in our DFT code. rev-vdW-DF2 made the structures and vibrations, from starts that learned potentials proposed, and r²SCAN+rVV10, optB88-vdW and RPBE are single points on those structures. optB88-vdW is close kin to rev-vdW-DF2, so their agreement shows little, and RPBE has no dispersion, so it binds large fragments too weakly. A star marks what is adsorbed. Each fragment is alone in its cell on a clean face, where a film that grows is crowded and rough. Energies are electronic, with no zero-point energy unless they say so. The slab is Al48Ru36, with its lowest 48 atoms held, in a cell of 1.07 nm² by 25 Å, with a dipole correction. Its k-mesh is 2×2 shifted for structures and 3×3 for energies, which are extrapolated from a Gaussian smearing of 0.2 eV. Each energy had a search for lower electronic states. rev-vdW-DF2's also tested for a magnet, and the other methods have spin only where it found one. Wavenumbers are with the slab held still, so by the reduced mass the stretch of a bond to one of its atoms is too low, by up to about half where that atom is much the lighter. Reactants and products are each at their lowest found, and apart, from runs that aren't among those timed here. Atoms count as bonded within 1.22 times the sum of their covalent radii plus 0.1 Å, and hollows of different stacking aren't told apart.", "search": "The learned potential PET-MAD began 18 scans and 40 guesses with the bonds half made, and refined the lowest, which it also tried at 24 other places. Another learned potential climbed from 32 copies of the lowest tops. DFT tried 2 of the lowest paths, and a lower one may exist. Moves between sites and conformers are taken to be faster than the step. One calculator jumped between all these structures, which is the likely cause of any warning on its trajectory's energy.", "known_errors": ["Against 15 barriers of small molecules on Ru, Rh, Ir and NiAl, derived from measurements (three are those of functionals that match molecular beams, one of them RPBE), the mean absolute error was 0.41 eV (46% of the mean size) in rev-vdW-DF2, 0.50 (55%) in r²SCAN+rVV10, 0.35 (39%) in optB88-vdW and 0.16 (18%) in RPBE. On average rev-vdW-DF2 put the 7 from the gas 0.56 eV (77%) too low, the 5 splittings on the surface 0.29 eV (31%) too low and the 3 recombinations 0.28 eV (22%) too high. In rev-vdW-DF2, 29 differences between them of over 0.2 eV (0.87 on average) were 58% off, and 86% had the right sign. So rev-vdW-DF2 missed our pass mark (0.2 eV and 25%, with differences under 50% off and 85% right in sign). RPBE met it. Trends between faces are barely tested. No measured case had a halogen, a precursor or a large ligand, or was on Mo or a silicide.", "A random 162 steps were searched again on PET-MAD alone, about three times as hard and from another seed. In rev-vdW-DF2 its top was over 0.1 eV lower (about 14% of a typical barrier) in 24, and that much higher in 11. Only 10 of the lower ones were converged saddles that lead to the products, and those were at most 0.5 eV lower.", "As a test of the program alone, VASP made r²SCAN+rVV10 single points on the same structures for 1099 steps of smaller fragments without spin. Its barriers differed from our DFT code's by a mean 0.004 eV (0.6% of their mean size), and by at most 0.03."], "outcome": "The top is a saddle that was converged on DFT's forces, with a negative curvature along its mode. DFT relaxations from its two sides gave the structures before and after it. Those could stop at 0.05 eV/Å, so either may be a shelf and no true minimum.", "top_above_the_reactants_eV": {"rev-vdW-DF2": 1.4, "r²SCAN+rVV10": 1.48, "optB88-vdW": 1.44, "RPBE": 1.46, "range": "0.08 eV, 6% of their mean size (0.08 eV without RPBE)"}, "reaction_energy_eV": {"rev-vdW-DF2": 0.61, "r²SCAN+rVV10": 0.77, "optB88-vdW": 0.54, "RPBE": 0.75, "range": "0.23 eV, 34% of their mean size (0.23 eV without RPBE)", "signs": "agree"}, "rates": {"about": "By transition-state theory, at kT/h over the highest in free energy of the top and the two sides, with no tunnelling, diffusion or count of equivalent paths. Where two fragments meet, a constant is per site, and is to be multiplied by both coverages. The adsorbate's atoms vibrate harmonically on a rigid slab, with imaginary modes and those under 50 cm⁻¹ raised to that, which understates the entropy of what is loosely bound.", "°C": [200, 300, 400], "forward": {"rev-vdW-DF2_zero_point_change_to_the_top_eV": -0.22, "rev-vdW-DF2_prefactor_over_the_top_at_300_°C_per_s": "4.1e+13", "log10_rate_constant_per_s": {"rev-vdW-DF2": [1.0, 3.3, 4.9], "r²SCAN+rVV10": [0.2, 2.6, 4.3], "optB88-vdW": [0.6, 2.9, 4.6], "RPBE": [0.3, 2.7, 4.4], "range": [0.8, 0.7, 0.6], "range_without_RPBE": [0.8, 0.7, 0.6]}}, "backward": {"rev-vdW-DF2_zero_point_change_to_the_top_eV": -0.05, "rev-vdW-DF2_prefactor_over_the_top_at_300_°C_per_s": "4.2e+13", "log10_rate_constant_per_s": {"rev-vdW-DF2": [5.7, 7.2, 8.2], "r²SCAN+rVV10": [6.6, 7.9, 8.8], "optB88-vdW": [4.5, 6.1, 7.3], "RPBE": [6.5, 7.8, 8.7], "range": [2.1, 1.8, 1.5], "range_without_RPBE": [2.1, 1.8, 1.5]}}}, "in_rev-vdW-DF2": {"apart": {"CH3NH*": "N to 2 Al", "CH3N*": "N to 2 Al", "H*": "H to 1 Al"}, "along_the_path": {"before": {"eV_against_the_top_on_the_structures_mesh": -1.42, "parting_N5–H6_Å": 1.03, "bonded": "N to 2 Al"}, "top": {"eV_against_the_top_on_the_structures_mesh": 0.0, "parting_N5–H6_Å": 1.5, "bonded": "N to 2 Al; H to 1 Ru"}, "after": {"eV_against_the_top_on_the_structures_mesh": -0.7, "parting_N5–H6_Å": 2.39, "bonded": "N to 2 Al; H to 1 Ru"}}, "at_the_top": {"bonds_to_the_slab_Å": {"N5–Al(s)": [1.94, 1.94], "H6–Ru(s)": [1.85]}, "own_bonds_Å": {"C1–H2": 1.1, "C1–H3": 1.12, "C1–H4": 1.1, "C1–N5": 1.45}, "bader_charge_e": -1.38, "bader_charges_e": {"C1": 0.34, "H2": -0.01, "H3": -0.03, "H4": -0.01, "N5": -1.58, "H6": -0.09}, "work_function_eV": {"clean": 3.36, "with_it": 3.41}, "d_band_centre_of_the_bonded_atoms_when_clean_eV": -1.24, "largest_move_of_a_slab_atom_Å": 0.21, "wavenumbers_cm-1": "1066i 44i 73 137 298 355 427 824 1048 1055 1099 1113 1386 1419 1441 2781 2912 2951", "structure_Å": "C1 0.00 0.00 2.86; H2 -0.92 0.29 3.40; H3 0.68 0.88 2.92; H4 0.49 -0.81 3.43; N5 -0.26 -0.38 1.49; H6 0.39 0.61 0.56; Al(s) -1.57 0.20 0.17; Al(s) 0.77 -1.36 0.17; Ru(s) 0.48 0.74 -1.28"}}, "run_times": ["a search for a fragment's poses with the learned potential PET-MAD (90 atoms): 215 s on 16 vCPUs (AMD EPYC).", "a search for a step's saddles with the learned potential PET-MAD (90 atoms): 930 s on 16 vCPUs (AMD EPYC).", "rev-vdW-DF2 search for a saddle and its ends in our DFT code, with the learned potential PET-MAD choosing the steps (90 atoms): 684 s on 16 vCPUs (AMD EPYC).", "rev-vdW-DF2 relaxation of a slab in our DFT code (84 atoms): 28 s on 16 vCPUs (AMD EPYC).", "rev-vdW-DF2 single point on a slab in our DFT code, with a search for lower electronic states, 3 runs (84 to 90 atoms): 19 to 336 s each on 16 vCPUs (AMD EPYC).", "r²SCAN+rVV10 single point on a slab in our DFT code, with a search for lower electronic states, 2 runs (84 to 90 atoms): 89 to 159 s each on 16 vCPUs (AMD EPYC).", "optB88-vdW single point on a slab in our DFT code, with a search for lower electronic states, 2 runs (84 to 90 atoms): 42 to 72 s each on 16 vCPUs (AMD EPYC).", "RPBE single point on a slab in our DFT code, with a search for lower electronic states, 2 runs (84 to 90 atoms): 21 to 52 s each on 16 vCPUs (AMD EPYC).", "searches for saddles and their ends with a learned potential, and not DFT (90 atoms): 24 s on one shared H100.", "rev-vdW-DF2 force constants of an adsorbate by finite differences in our DFT code (90 atoms): 542 s on 16 vCPUs (AMD EPYC)."]}